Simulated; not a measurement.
{"formula": "UHSBr", "space_group": "R3m", "property": "Bader charges", "method": {"name": "r²SCAN+rVV10, with Bader's analysis of the density", "program": "our DFT code", "known_error": "In our tests on over 100 crystals, our DFT code's and VASP's mean charges of an element differed by 0.01 e in the median, and by about 0.3 e at most, in perchlorates, where our DFT code's match a calculation with all the electrons."}, "notes": ["A Bader charge is not an oxidation state: in a salt it's usually smaller, and in an alloy it also counts how the atoms share the space.", "Our own script averages the atoms' charges, and gives any maximum of the density on a bond between two like atoms of a non-metal or metalloid to those atoms.", "The values leave out spin–orbit coupling.", "The remaining notes are on the crystal's structure and ground state.", "A partly filled 5f shell has several states in r²SCAN, and a calculation can end in one that is up to 0.1 eV per atom above the lowest, with another gap and another ranking of the magnetic orders.", "The ground state's moments on uranium are the spins alone, without the orbital moments that spin–orbit coupling brings. The real moments on uranium, and their order, may be quite different, or they may vanish.", "r²SCAN puts the filled 5f levels of uranium too high and the empty ones too low, so the real gap may be much wider than r²SCAN's.", "The ground state's two gaps alone don't show whether spin–orbit coupling has inverted the bands.", "With spin–orbit coupling a gap in r²SCAN+rVV10 is usually too narrow, unless the bands are inverted, so it needn't be nearer the real one than the gap without.", "r²SCAN+rVV10 can choose the wrong magnetic order, or give one to a crystal that really has none."], "values": {"mean_charges_e": {"U": 2.07, "H": -0.53, "S": -0.98, "Br": -0.56}, "mean_basin_volumes_Å3": {"U": 18.2, "H": 6.0, "S": 28.6, "Br": 31.2}}, "structure": {"cell": {"a": 3.817, "c": 19.953}, "sites": [["U", "3a", 0, 0, 0], ["H", "3a", 0, 0, 0.3406], ["S", "3a", 0, 0, 0.5876], ["Br", "3a", 0, 0, 0.7671]], "relaxed_in": "r²SCAN+rVV10", "starting_structure": "a calculated one from the Alexandria database"}, "ground_state": {"method": "r²SCAN+rVV10", "program": "our DFT code", "energy_above_hull_meV_per_atom": 95, "magnetic_order": "ferromagnetic"}, "run_times": {"this_property": ["Our DFT code, r²SCAN+rVV10 single point with Bader charges (4 atoms, 512 k-points, spin-polarised): 71 s on 4 vCPUs (Intel Xeon)."]}}